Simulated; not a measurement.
{"material": "amorphous SiO₂/largely crystalline HfO₂ with an oxide layer of 50% Sr and 50% Y", "family": "dipole layers between amorphous silica and largely crystalline hafnia", "design": {"dopant": "Sr", "codopant": "Y", "share": 50}, "added_cations_1e14_per_cm2": {"Sr": 3.63, "Y": 3.63}, "method": "Learned potentials made this structure. NEP89 quenched the two films, and PET-MAD relaxed them, and then, with every mass set to 25 u, melted the middle of the stack at 5000 K, held it at 3200 K for 4.5 ps, cooled it to 1400 K in 9 ps and then to 100 K, and relaxed it. r²SCAN at 500 eV (PAW, Γ point, dipole correction) then relaxed it for up to 12 steps, towards 0.12 eV/Å. Atoms tagged 0 stayed where the potentials put them, and those tagged 2 moved as one body. The undoped stacks' and crystalline oxides' values were calculated beforehand in the DFT code, with the same PAW files. A threshold shift is the vacuum step of a blank, which is the same stack with a layer of HfO₂, less this stack's.", "check_against_measurements": "This method missed its check: for six elements, differences between mean shifts were 0.32 V off, where 0.25 was allowed and predicting no change gives 0.44. That supports a large change's direction, and not its size. The other quantities are unchecked. Measured with Sr alone, in other stacks: the most negative of five caps of unknown dose (Kirsch et al., Applied Physics Letters, 2008), whose shifts were 0.25 to 0.6 V in size (Sivasubramani et al., VLSI Symposium 2007). Measured with Y alone, in other stacks: −0.14 V for 0.1 nm of its oxide, and −0.22 V for 0.7 nm (Zheng et al., IEEE Transactions on Electron Devices, 2022).", "limits": "There is no silicon channel, gate metal or fixed charge, and the layer was put at the interface by hand. The potentials have no explicit long-range electrostatics. PET-MAD's energies favour large dipoles more than r²SCAN's do, so it probably exaggerates differences between layers. The slab's free faces can set its gap. The melt's height is fixed by an assumed volume for each oxide, which the added thickness mostly repeats.", "note": "This is one small glass. Its step scatters from glass to glass by 0.6 to 1.2 V, depending on the layer, so only the mean of many is a prediction. A state's shares are as the DFT code divides it among the atoms, and another division would give other shares.", "zero_of_the_shifts": "The blank only adds HfO₂ to HfO₂, which should shift nothing, yet its vacuum step lies 0.26 ± 0.05 V from that of the stack with no layer, for an unknown cause. So the zero of these shifts is unsure by about that much, and those from the blank were mostly more negative than the measured ones.", "threshold_shift_of_all_cells_V": {"mean": -0.611, "standard_error": 0.078, "cells": 128, "mean_from_the_stack_with_no_layer": -0.346}, "r2SCAN": {"vacuum_step_hafnia_less_silica_eV": -0.74, "slab_gap_eV": 4.144, "highest_filled_state_shares": {"O": 0.95, "Si": 0.01, "Hf": 0.02, "Y": 0.02, "Sr": 0.0}, "lowest_empty_state_shares": {"O": 0.54, "Si": 0.02, "Hf": 0.3, "Y": 0.08, "Sr": 0.06}, "threshold_shift_V": -0.267, "largest_force_left_eV_per_angstrom": 0.087, "dopants": {"Sr": {"effective_coordination_number": 6.01, "oxygen_bond_angstrom": 2.571, "share_of_its_oxygens_on_Si": 0.33, "share_of_its_oxygens_on_Hf": 0.71}, "Y": {"effective_coordination_number": 5.6, "oxygen_bond_angstrom": 2.299, "share_of_its_oxygens_on_Si": 0.48, "share_of_its_oxygens_on_Hf": 0.62}}, "Si_O_Si_bridges": 42, "oxygens_on_one_Si": 12, "O_O_bonds": 0}, "structure_from_the_learned_potentials": {"cell_angstrom": [10.5, 10.5, 29.0], "elements": "O Si O Si O O O O O O Si O Si O O O O Si O Si O O O Si O O Si O O O O Si Si Si O O Si O Si O O O O O O O Si Si Si O Si O Si Si O Si O O O O Si O Si Si O O O O O O Si O O Hf O O Hf Hf Hf Hf O Hf O O Hf O Hf Hf Hf Hf O Hf O O O Hf O O Hf Hf O O O O O O O O O O O Hf Hf O O O O O Hf O Hf Hf O Hf Hf O O O Hf O O O O O O O Hf O O O O O O O Y O O Sr Y O Sr O O O Y O Sr Sr O Y O O", "tags": "011100111010010010100100011001100000111000110001110100000111101111111011211212222112122221111221122112222122121211212221211211122221121111121211111111111111111111", "positions_angstrom": [[3.092, 1.121, 7.518], [0.538, 9.584, 10.502], [5.359, 6.008, 9.64], [6.938, 8.564, 10.983], [2.183, 6.984, 5.726], [3.866, 6.94, 7.767], [2.052, 2.089, 9.648], [10.173, 8.405, 9.714], [4.039, 0.692, 10.994], [9.058, 6.115, 8.436], [4.744, 10.19, 12.083], [5.565, 9.463, 7.359], [1.804, 0.98, 8.483], [0.101, 6.048, 10.502], [3.583, 2.873, 5.703], [0.832, 9.074, 6.365], [7.853, 1.737, 10.539], [8.568, 6.41, 6.925], [1.682, 10.112, 9.44], [7.041, 9.083, 7.921], [3.903, 4.361, 8.0], [9.245, 5.078, 12.447], [1.005, 6.893, 8.038], [4.42, 4.039, 6.486], [9.868, 6.897, 6.036], [7.946, 9.603, 11.702], [8.627, 0.587, 11.468], [9.535, 0.22, 5.357], [8.294, 2.97, 7.986], [1.433, 5.52, 14.769], [3.817, 9.585, 13.276], [8.001, 0.454, 5.889], [0.483, 0.132, 6.091], [3.167, 1.306, 5.912], [6.786, 10.088, 5.152], [8.024, 4.979, 6.302], [2.93, 5.106, 14.404], [3.155, 5.411, 12.781], [6.456, 5.535, 10.723], [7.524, 7.674, 7.167], [7.779, 2.079, 5.711], [0.487, 0.898, 7.538], [7.136, 8.885, 9.451], [7.274, 6.964, 11.202], [7.997, 10.326, 7.419], [5.934, 3.531, 6.693], [3.774, 6.914, 6.122], [8.244, 3.088, 9.633], [2.847, 1.823, 11.054], [1.01, 9.104, 11.987], [7.532, 3.424, 6.635], [1.185, 4.204, 11.718], [3.947, 5.738, 8.874], [5.308, 9.598, 5.762], [4.627, 8.132, 5.411], [0.841, 7.464, 6.514], [4.285, 0.281, 5.345], [3.613, 3.277, 11.316], [5.414, 8.899, 11.358], [9.706, 3.52, 10.176], [8.99, 0.582, 14.566], [4.343, 5.45, 5.658], [10.324, 6.886, 9.165], [2.716, 4.647, 11.432], [6.016, 5.014, 12.157], [3.94, 8.381, 18.322], [1.966, 1.501, 12.335], [2.88, 5.57, 10.099], [8.646, 1.827, 15.569], [1.712, 0.873, 5.28], [10.191, 4.63, 11.237], [7.258, 4.327, 9.989], [3.76, 3.15, 21.842], [7.232, 0.34, 18.86], [5.128, 3.94, 17.127], [8.96, 8.397, 23.796], [7.856, 7.997, 16.046], [10.257, 3.146, 23.424], [2.346, 8.398, 22.324], [5.009, 3.146, 23.426], [6.481, 10.146, 22.034], [9.05, 3.457, 19.629], [6.8, 9.367, 17.351], [9.01, 6.645, 21.839], [0.25, 10.1, 19.813], [8.96, 1.399, 23.796], [10.257, 6.645, 23.424], [10.258, 10.145, 23.425], [7.594, 1.396, 22.321], [5.918, 8.058, 18.719], [2.411, 8.562, 20.245], [4.572, 5.817, 16.961], [6.268, 6.884, 17.079], [9.009, 10.145, 21.839], [3.711, 8.399, 23.8], [7.108, 2.98, 16.346], [9.089, 6.91, 14.868], [3.711, 4.903, 23.8], [2.345, 4.899, 22.325], [9.05, 6.759, 19.628], [6.477, 7.829, 14.611], [0.902, 4.896, 23.847], [3.711, 1.399, 23.799], [8.961, 4.898, 23.797], [1.232, 6.648, 22.035], [8.022, 9.87, 15.003], [9.011, 3.146, 21.838], [6.154, 8.395, 23.844], [2.24, 1.144, 20.315], [6.482, 3.146, 22.036], [1.484, 10.343, 18.286], [5.008, 10.145, 23.425], [2.033, 2.875, 19.224], [7.445, 8.142, 20.062], [6.153, 1.396, 23.847], [5.447, 10.064, 19.498], [1.232, 3.146, 22.037], [1.232, 10.148, 22.036], [7.595, 4.896, 22.321], [10.34, 8.232, 19.872], [2.344, 1.398, 22.325], [3.047, 6.671, 19.522], [2.665, 5.987, 17.705], [7.594, 8.397, 22.321], [3.422, 10.168, 19.35], [9.251, 0.056, 18.5], [8.779, 3.382, 17.614], [3.76, 10.147, 21.841], [5.008, 6.645, 23.425], [6.481, 6.646, 22.034], [3.761, 6.649, 21.84], [10.228, 5.081, 19.352], [0.141, 2.164, 19.356], [0.903, 8.396, 23.848], [6.969, 4.291, 14.878], [3.361, 3.555, 14.784], [3.744, 2.271, 16.372], [7.679, 4.9, 20.156], [4.941, 6.175, 19.204], [0.903, 1.396, 23.848], [4.039, 6.059, 15.105], [6.153, 4.895, 23.846], [8.874, 7.068, 17.674], [1.678, 2.882, 17.214], [5.521, 10.037, 14.89], [10.008, 0.34, 10.68], [6.531, 1.842, 17.952], [0.356, 6.908, 13.139], [1.889, 0.011, 13.748], [7.733, 1.732, 20.235], [0.113, 5.436, 16.791], [2.549, 4.7, 20.105], [0.044, 0.277, 15.015], [3.257, 0.562, 15.544], [7.418, 5.979, 13.636], [3.714, 1.862, 18.462], [5.46, 3.527, 19.696], [5.438, 2.964, 13.239], [5.834, 0.531, 12.944], [10.441, 1.404, 17.122], [5.622, 1.775, 15.491], [8.88, 1.079, 13.005]]}, "structure_after_r2SCAN": {"cell_angstrom": [10.5, 10.5, 29.0], "elements": "O Si O Si O O O O O O Si O Si O O O O Si O Si O O O Si O O Si O O O O Si Si Si O O Si O Si O O O O O O O Si Si Si O Si O Si Si O Si O O O O Si O Si Si O O O O O O Si O O Hf O O Hf Hf Hf Hf O Hf O O Hf O Hf Hf Hf Hf O Hf O O O Hf O O Hf Hf O O O O O O O O O O O Hf Hf O O O O O Hf O Hf Hf O Hf Hf O O O Hf O O O O O O O Hf O O O O O O O Y O O Sr Y O Sr O O O Y O Sr Sr O Y O O", "tags": "011100111010010010100100011001100000111000110001110100000111101111111011211212222112122221111221122112222122121211212221211211122221121111121211111111111111111111", "positions_angstrom": [[3.092, 1.121, 7.518], [0.512, 9.628, 10.449], [5.352, 6.05, 9.613], [6.938, 8.646, 10.972], [2.183, 6.984, 5.726], [3.866, 6.94, 7.767], [1.999, 2.121, 9.617], [10.166, 8.417, 9.696], [4.004, 0.757, 10.91], [9.058, 6.115, 8.436], [4.736, 10.288, 12.01], [5.565, 9.463, 7.359], [1.804, 0.98, 8.483], [0.097, 6.063, 10.492], [3.583, 2.873, 5.703], [0.832, 9.074, 6.365], [7.8, 1.776, 10.47], [8.568, 6.41, 6.925], [1.694, 10.11, 9.415], [7.041, 9.083, 7.921], [3.903, 4.361, 8.0], [9.196, 5.133, 12.412], [1.005, 6.893, 8.038], [4.42, 4.039, 6.486], [9.868, 6.897, 6.036], [7.956, 9.676, 11.689], [8.619, 0.658, 11.382], [9.535, 0.22, 5.357], [8.294, 2.97, 7.986], [1.453, 5.789, 14.621], [3.824, 9.705, 13.217], [8.001, 0.454, 5.889], [0.483, 0.132, 6.091], [3.167, 1.306, 5.912], [6.786, 10.088, 5.152], [8.024, 4.979, 6.302], [2.94, 5.34, 14.258], [3.149, 5.576, 12.633], [6.468, 5.604, 10.676], [7.524, 7.674, 7.167], [7.779, 2.079, 5.711], [0.487, 0.898, 7.538], [7.181, 8.925, 9.443], [7.269, 7.041, 11.171], [7.997, 10.326, 7.419], [5.934, 3.531, 6.693], [3.774, 6.914, 6.122], [8.234, 3.132, 9.617], [2.82, 1.888, 11.01], [0.974, 9.21, 11.946], [7.532, 3.424, 6.635], [1.164, 4.23, 11.719], [3.947, 5.738, 8.874], [5.308, 9.598, 5.762], [4.627, 8.132, 5.411], [0.841, 7.464, 6.514], [4.285, 0.281, 5.345], [3.58, 3.346, 11.255], [5.41, 8.994, 11.288], [9.689, 3.539, 10.184], [9.01, 0.803, 14.438], [4.343, 5.45, 5.658], [10.32, 6.896, 9.157], [2.67, 4.707, 11.376], [5.991, 5.106, 12.094], [3.902, 8.752, 18.08], [1.948, 1.566, 12.294], [2.821, 5.594, 10.025], [8.644, 2.064, 15.403], [1.712, 0.873, 5.28], [10.167, 4.654, 11.244], [7.262, 4.393, 9.941], [3.745, 3.538, 21.611], [7.236, 0.62, 18.709], [5.106, 4.204, 16.963], [8.946, 8.784, 23.565], [7.85, 8.267, 15.87], [10.243, 3.533, 23.193], [2.331, 8.786, 22.092], [4.995, 3.534, 23.195], [6.466, 10.534, 21.803], [9.038, 3.812, 19.424], [6.749, 9.685, 17.129], [8.995, 7.033, 21.607], [0.273, 10.416, 19.637], [8.945, 1.786, 23.565], [10.242, 7.033, 23.193], [10.244, 10.533, 23.194], [7.58, 1.784, 22.09], [5.865, 8.391, 18.513], [2.373, 8.958, 20.009], [4.587, 6.088, 16.788], [6.281, 7.165, 16.912], [8.995, 10.532, 21.608], [3.697, 8.787, 23.568], [7.109, 3.196, 16.19], [9.044, 7.097, 14.716], [3.696, 5.29, 23.569], [2.33, 5.287, 22.094], [9.028, 7.106, 19.412], [6.452, 8.072, 14.45], [0.887, 5.284, 23.615], [3.696, 1.787, 23.568], [8.946, 5.285, 23.566], [1.218, 7.036, 21.804], [8.041, 10.094, 14.841], [8.996, 3.534, 21.607], [6.139, 8.783, 23.613], [2.201, 1.492, 20.093], [6.468, 3.533, 21.804], [1.448, 10.701, 18.064], [4.994, 10.533, 23.194], [2.022, 3.23, 19.023], [7.433, 8.53, 19.817], [6.138, 1.783, 23.616], [5.428, 10.365, 19.306], [1.217, 3.534, 21.806], [1.217, 10.536, 21.805], [7.581, 5.284, 22.09], [10.332, 8.558, 19.686], [2.33, 1.785, 22.094], [2.992, 7.041, 19.279], [2.66, 6.33, 17.47], [7.58, 8.784, 22.09], [3.416, 10.546, 19.118], [9.251, 0.392, 18.355], [8.734, 3.703, 17.423], [3.745, 10.535, 21.61], [4.994, 7.033, 23.193], [6.466, 7.033, 21.803], [3.746, 7.037, 21.609], [10.207, 5.438, 19.137], [0.135, 2.552, 19.145], [0.888, 8.784, 23.617], [6.89, 4.496, 14.748], [3.349, 3.786, 14.628], [3.745, 2.527, 16.211], [7.662, 5.276, 19.93], [4.886, 6.534, 18.986], [0.888, 1.783, 23.617], [4.071, 6.288, 14.922], [6.138, 5.283, 23.615], [8.913, 7.426, 17.468], [1.701, 3.198, 17.024], [5.496, 10.247, 14.824], [9.97, 0.381, 10.551], [6.49, 2.083, 17.769], [0.269, 7.056, 12.995], [1.892, 0.085, 13.716], [7.687, 2.113, 20.003], [0.084, 5.722, 16.595], [2.512, 5.079, 19.874], [0.045, 0.489, 14.914], [3.258, 0.786, 15.438], [7.338, 6.174, 13.552], [3.714, 2.152, 18.289], [5.489, 3.815, 19.488], [5.417, 3.079, 13.118], [5.826, 0.662, 12.829], [10.47, 1.688, 16.957], [5.611, 1.989, 15.339], [8.917, 1.25, 12.868]]}, "run_times": ["melt and quench of 2 cells with the learned potential PET-MAD, 64 runs (162 atoms): 1,998 to 7,492 s each on 4 vCPUs (AMD EPYC, Intel Xeon).", "r²SCAN relaxation, 128 runs (162 atoms): 122 to 1,138 s each on 16 vCPUs (AMD EPYC, Intel Xeon).", "HSE06 single point, 4 runs (162 atoms): 464 to 1,174 s each on 16 vCPUs (AMD EPYC, Intel Xeon)."]}